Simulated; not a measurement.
{"film": "amorphous In–Ga–Zn oxide (In:Ga:Zn = 3:1:2)", "defect": "an oxygen vacancy", "method": "Plane-wave PAW DFT in VASP 6.6.1, with the potentials In_d, Ga_d_GW, Zn, O and H, at 450 eV, in a periodic amorphous cell of about 72 metal atoms, made self-consistent at the one k-point (¼, ¼, ¼). Each run begins with a rough one in PBEsol, which in a charged cell gives a BRMIX warning, as it starts from neutral atoms. Every run is a single point at a structure that r²SCAN relaxed in our DFT code, in a cell that a learned potential had quenched. A defect's structure is a minimum from a search about one site. It needn't be the lowest there, nor its charge the stable one. The cell has one defect for about 100 O, and a uniform background cancels any charge. Its O are matched to the perfect film's by the least movement, which also names any vacant site, and a distance from the defect is from the nearest of that site and its H. r²SCAN and LAK are meta-GGAs, and HSE06 is a screened hybrid. A shift is a core electron's binding energy, as XPS sees it, less its element's mean in the perfect cell. An initial-state shift has no hole, and is that of the depth of r²SCAN's 1s level, for the metals too. A shift with the hole comes from the cost in total energy of taking an electron from one atom's O 1s, In 3d, Ga 2p or Zn 2p shell and out of the cell, while the valence electrons relax, without spin, and the atoms and the other core electrons are held. That cost less the 1s level's depth is set against its mean over eight O, or two atoms of that metal, drawn at random from the perfect cell, and the difference is added to the initial-state shift. A defect's cell is aligned with the perfect one on the levels of the half of the atoms that lie furthest from the defect. The atoms described are any hydroxyl's O, the nearest metal to any H on metal and, where electrons are trapped, the nearby metal or pair of metals whose spheres gain most s electrons in r²SCAN. Beside an H, those must also match the metals that hold the electrons in our DFT code. If that leaves no O or no metal, the most changed one is added, which is that within 4 Å whose 1s level the defect moves most, up or down. In, Ga and Zn count as bonded to O within 2.65, 2.35 and 2.5 Å, and to H within 2.45, 2.2 and 2.25, and H to O within 1.3.", "film's_making": "The film is modelled by 7 cubic, periodic and stoichiometric cells of 168 atoms, with no surface and no hydrogen of their own. A learned potential cooled each from a melt, at 10 K/ps from 1,900 to 700 K, at no pressure. 1 more of this film's cells was dropped for beginning to crystallise. r²SCAN relaxed the cells to zero pressure, though a cube keeps a shear stress of about 1 GPa, and aged them: it put a vacancy (neutral, and +2) or a proton at each O, or a hydride beside each metal atom, relaxed, undid that and relaxed again, and kept any form that was over 0.04 eV lower with no O–O or metal–metal bond. A wider search can still find lower ones. A sputtered or ALD film isn't made so, and its structure may differ.", "known_errors": "An initial-state shift can have the wrong sign beside a defect: in our first 450 or so defects, r²SCAN's hole added 0.4 to 1.0 eV at a hydroxyl, and took 0.3 to 1.0 eV from a metal with trapped electrons, 0.2 ± 0.1 from a hydride's metal and 0.1 ± 0.2 from an O beside a vacancy. Beside a charged defect that was alone, with no free carriers, the shifts would be roughly 0.2 eV higher for each positive charge and lower for each negative one, which can be 100% of them, and that isn't added. The few drawn atoms leave the zero of the shifts with a hole unsure by about 0.04 eV, or 8% of a shift of 0.5 eV. In five defects' cells, a cutoff of 600 eV or four k-points moved r²SCAN's shifts by at most 0.01 eV, or 2% of their mean size. Between gases, such shifts were within about 5% of those of PySCF with all electrons, though each metal had only two or three gases. No larger cell was tried, and no second code has repeated a film.", "lab_check": "Against hydroxyls' measured O 1s shifts in eight crystalline hydroxides and oxyhydroxides, r²SCAN's were 14% (0.16 eV) off on average, mostly too small, which passes our bar of 25%. LAK's and HSE06's were 12% off. In amorphous InGaZnO₄, ZnGa₂O₄ and ZnAl₂O₄, seven separations of O 1s from a metal's line, less the same in that metal's own oxide, were 92% (0.23 eV) off in r²SCAN, which misses that bar, though the sources themselves scatter by 0.1 to 0.3 eV. The shifts of metal–metal bonds in GaSe and InSe had the right sign and were 33% too small, but are too few for a test. No shift at a vacancy or a hydride was checked.", "series": "XPS shifts: oxygen vacancies in amorphous In–Ga–Zn oxide (In:Ga:Zn = 3:1:2)", "cell": {"name": "cell 6, site 99", "atoms_with_no_defect": "In36 Ga12 Zn24 O96", "side_Å": 12.86, "film's_density_g/cm³": 6.19}, "charge": "+2", "metals_about_the_vacant_site_in_the_perfect_film": "In2Zn", "atoms_within_4_Å_of_the_defect_or_described_below,_by_their_numbers_in_this_cell,_xyz_in_Å": "the vacant site: 0.00 0.00 0.00; Zn 49: 0.12 -2.06 -0.76; O 128: 1.38 -0.84 -1.79; O 166: -1.07 1.44 -1.63; O 162: -0.20 -2.18 1.23; In 13: 1.24 1.34 1.80; In 7: -2.46 -0.05 -0.95; O 121: -2.72 -0.31 1.04; Zn 51: 2.86 -0.49 -0.53; O 116: -1.72 -2.08 -1.42; In 28: 0.67 0.96 -2.82; O 112: -0.60 1.27 2.72; O 125: 2.80 1.17 0.39; Ga 36: -1.89 -1.70 1.85; Zn 70: -0.40 3.17 -0.75; O 127: 1.01 3.16 0.65; O 150: 1.53 -0.53 3.12; O 117: 2.79 -2.25 0.48; In 2: 1.70 -2.41 2.27; O 105: 1.09 2.97 -2.30; Zn 53: 2.58 2.85 -0.77; O 115: -2.01 3.40 0.55", "atoms": [{"line": "O 1s of atom 128", "is": "the most changed O within 4 Å", "neighbours_(and_how_many_O_each_metal_has)": "Zn at 1.98 Å (4 O), Zn at 2.04 Å (4 O), In at 2.18 Å (5 O), In at 2.26 Å (5 O)", "from_the_defect_Å": 2.41, "in_the_perfect_film": "Zn at 1.95 Å (4 O), In at 2.10 Å (5 O), In at 2.17 Å (5 O), Zn at 2.21 Å (5 O)", "moved_from_there_Å": 0.28, "initial-state_shift_in_r²SCAN_eV": 0.93, "of_which_the_change_from_the_perfect_film_eV": 0.54, "shift_with_the_hole_eV": {"r²SCAN": 0.76, "LAK": 0.79, "HSE06": 0.79}}, {"line": "Zn 2p of atom 49", "is": "the most changed metal within 4 Å", "neighbours": "O at 1.95, 2.02, 2.03 and 2.04 Å; nearest metal Zn at 3.08 Å", "from_the_defect_Å": 2.2, "in_the_perfect_film": "O at 1.96, 2.01, 2.06, 2.17 and 2.21 Å; nearest metal In at 2.99 Å", "moved_from_there_Å": 0.26, "initial-state_shift_in_r²SCAN_eV": 0.55, "of_which_the_change_from_the_perfect_film_eV": 0.79, "shift_with_the_hole_eV": {"r²SCAN": 0.53, "LAK": 0.62, "HSE06": 0.55}}], "other_atoms_within_4_Å": {"columns": "the atom (and its neighbours), its distance from the defect in Å, its initial-state shift in r²SCAN, and the change in that from the perfect film, in eV", "rows": ["O 166 (In3Zn) 2.42 0.38 0.41", "O 162 (InGaZn2) 2.52 0.41 0.31", "In 13 (5 O, was 6 O) 2.56 0.00 0.48", "In 7 (5 O, was 6 O) 2.63 -0.15 0.28", "O 121 (In2Ga) 2.93 -0.30 0.37", "Zn 51 (4 O) 2.95 0.33 0.18", "O 116 (In2Zn2) 3.04 0.23 0.54", "In 28 (5 O) 3.05 0.32 0.10", "O 112 (In2Zn) 3.06 -0.03 0.48", "O 125 (In2Zn2) 3.06 0.28 0.37", "Ga 36 (4 O) 3.15 0.08 0.09", "Zn 70 (5 O) 3.28 -0.11 0.24", "O 127 (InZn3) 3.38 -0.13 0.39", "O 150 (In3Zn) 3.51 0.25 0.20", "O 117 (InGaZn2) 3.62 0.50 0.10", "In 2 (5 O) 3.73 0.27 0.10", "O 105 (InZn3) 3.91 0.27 0.33", "Zn 53 (5 O) 3.92 -0.20 0.22", "O 115 (In3Zn) 3.99 0.02 0.22"]}, "initial-state_shifts_in_r²SCAN_of_the_cell's_95_O": {"mean_change_from_the_perfect_film_of_the_12_within_4_Å_eV": 0.35, "greatest_eV": {"here": 1.15, "at_the_same_sites_in_the_perfect_film": 1.0}, "number_over_+0.8_eV": {"here": 6, "at_the_same_sites_in_the_perfect_film": 3}}, "rough_addition_to_the_shifts_beside_the_defect_if_it_were_alone,_with_no_background_or_free_carriers,_as_a_point_charge_in_the_film's_calculated_static_permittivity_eV": 0.38, "mean_seconds_for_one_hole_on_16_vCPUs,_with_the_last_two_starting_from_r²SCAN's_orbitals": {"the start in PBEsol": 266, "r²SCAN": 463, "LAK": 707, "HSE06": 3039}, "run_times": ["r²SCAN ground state, with core levels and field gradients, in VASP, 2 runs (167 to 168 atoms): 914 to 983 s each on 16 vCPUs (AMD EPYC, Intel Xeon).", "single points with a core hole in r²SCAN, then LAK, then HSE06, in VASP, 2 runs (167 atoms): 4,423 to 4,533 s each on 16 vCPUs (AMD EPYC).", "LAK ground state, with core levels and field gradients, in VASP (167 atoms): 792 s on 16 vCPUs (AMD EPYC).", "HSE06 ground state, with core levels and field gradients, in VASP (167 atoms): 3,475 s on 16 vCPUs (AMD EPYC)."]}